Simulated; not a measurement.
{"molecule": "Nb(NtBu)Cl2", "what": "The cross section and rate for the ionisation of (tert-butylimido)dichloroniobium by electrons, with its polarisability, in the gas", "formula": "C4H9Cl2NNb", "ligands": {"NtBu": "tert-butylimido"}, "about": "Each species is calculated as one molecule in vacuum, in its lowest form found. Molecules are chosen to fill series, and some have never been made.", "series": ["The ions of M(NtBu)Cl2, in the gas", "The ions of Nb(NtBu)X2, in the gas", "The ions of Nb(NtBu)Clₙ, in the gas"], "method": {"structure": "The lowest form found of the neutral, a doublet, from starts that the learned potential OrbMol-v2 proposed. It was relaxed in ωB97X-D3(BJ), in PySCF.", "cross_section": "The binary-encounter-Bethe (BEB) model of Kim and Rudd (Phys. Rev. A 50, 3954), a formula with no fitted constant, on the binding and kinetic energies of Hartree–Fock orbitals from PySCF 2.15.1. Those are in def2-TZVP. The level with the largest share (97%) of the orbital that ωB97X-D3(BJ)'s ion lacks is moved to ωB97M-V's vertical ionisation energy, as is any that lies above that, and the others keep Hartree–Fock's energies, which are often too deep. The rates depend strongly on those levels, so they're rougher than the peak. It's the total over all the ions that a collision gives, but leaves out excitation followed by autoionisation. Orbitals of like energies are listed together. Atoms beyond Ne have that basis uncontracted, and SBKJC core potentials, after Huo and Kim (Chem. Phys. Lett. 319, 576). Ionisation from those cores is left out.", "on_G₀W₀'s_levels": "The same sum, on ωB97X-D3(BJ)'s orbitals in that basis, with their binding energies from PySCF's G₀W₀ (density-fitted, by analytic continuation), and with no level moved. Each estimates a band of the photoelectron spectrum, without spin–orbit coupling, though beyond about 20 eV a real band often breaks up into satellites. Levels that DFT puts deeper than 40 eV only keep DFT's energies, and are marked so. A level's make-up is Löwdin's, in the free atoms' orbitals. Each spin has levels of its own, which only roughly stand for the ion's multiplets.", "dipole_and_polarisability": "ωB97M-V without its VV10 term, in PySCF, with all electrons in x2c-TZVPPall and diffuse functions. The polarisability is the electronic part alone, from the dipole in small static fields."}, "checks_against_measurements": ["On 1 measured peak cross section of a transition metal's compound, BEB on Hartree–Fock's levels is off by 0.30 Å² (2.0%), but that is too few to judge. BEB on G₀W₀'s levels is off by 9.7%.", "The rates, and the cross sections away from the peak, aren't checked.", "On 23 measured first photoelectron bands of transition metals' compounds (mostly closed shells), G₀W₀ is off by a mean of 0.25 eV (2.6%) and at most 0.7 eV, which passes the limit of 5% that was set beforehand. Their deeper levels aren't checked.", "On 16 measured polarisabilities (of hydrides, halides, three metallocenes and OsO4), ωB97M-V is off by a mean of 0.31 Å³ (3.6%), which passes the limit of 6% that was set beforehand, as do its trends. It had no case like this one, so this counts as unchecked."], "vertical_ionisation_energy_eV": {"ωB97M-V": 8.05, "PBE0-D3(BJ)": 7.98, "r²SCAN-D4": 7.92, "B2GP-PLYP-D3(BJ)": 7.86}, "Hartree–Fock_orbitals_[binding_eV,kinetic_eV,electrons]": [[10.1, 37.4, 1, "moved to the ionisation energy"], [10.3, 38.5, 1], [10.7, 38.6, 1], [11.3, 40.4, 1], [12.0, 41.7, 1], [12.6, 23.5, 7], [12.8, 22.4, 1], [13.4, 31.8, 3], [14.0, 32.0, 2], [14.2, 28.5, 3], [14.2, 38.6, 2], [14.3, 24.8, 1], [14.6, 27.2, 1], [15.3, 27.2, 4], [16.9, 27.4, 4], [17.3, 33.2, 2], [20.3, 42.6, 2], [25.7, 34.8, 4], [26.4, 48.0, 1], [27.5, 47.4, 1], [28.9, 15.8, 4], [31.6, 40.9, 1], [32.3, 45.5, 1], [45.5, 46.8, 1], [47.0, 44.6, 2], [48.7, 44.8, 3], [76.0, 31.0, 1], [77.7, 30.7, 1], [305.9, 435.9, 8], [423.8, 601.9, 2]], "BEB_cross_section_Å²": {"10 eV": 0.2, "12 eV": 0.583, "15 eV": 2.57, "20 eV": 7.72, "30 eV": 14.9, "50 eV": 20.9, "70 eV": 22.2, "100 eV": 21.6, "200 eV": 17.2, "500 eV": 10.1, "1000 eV": 6.09}, "its_peak": {"eV": 74, "Å²": 22.2}, "BEB_rate_coefficient_for_Maxwellian_electrons_m³_per_s": {"kT = 2 eV": {"value": 4.7e-16, "with_the_methods'_highest_and_lowest_ionisation_energies": [4.7e-16, 5e-16]}, "kT = 3 eV": {"value": 3.9e-15, "with_the_methods'_highest_and_lowest_ionisation_energies": [3.9e-15, 4e-15]}, "kT = 5 eV": {"value": 2.7e-14, "with_the_methods'_highest_and_lowest_ionisation_energies": [2.7e-14, 2.7e-14]}, "kT = 10 eV": {"value": 1.5e-13, "with_the_methods'_highest_and_lowest_ionisation_energies": [1.5e-13, 1.5e-13]}}, "on_G₀W₀'s_levels": {"G₀W₀_levels_[binding_eV,kinetic_eV,electrons,make-up]": [[8.2, 36.7, 1, "70% Nb 4d, 20% Nb 5s"], [9.9, 40.6, 2, "47% N 2p, 26% Cl 3p"], [10.4, 41.5, 2, "43% N 2p, 24% Nb 4d"], [11.8, 24.4, 6, "90% Cl 3p"], [12.1, 22.9, 2, "86% Cl 3p"], [12.6, 33.2, 4, "56% C 2p, 24% H 1s"], [13.0, 29.3, 1, "48% Cl 3p"], [13.0, 38.5, 2, "39% C 2p, 22% H 1s"], [13.3, 26.1, 2, "78% Cl 3p"], [13.3, 29.2, 3, "42% C 2p, 30% H 1s"], [14.2, 27.6, 4, "55% C 2p, 32% H 1s"], [15.6, 27.9, 4, "64% C 2p, 23% H 1s"], [15.8, 34.4, 2, "48% C 2p"], [18.0, 43.4, 2, "28% C 2p, 21% H 1s"], [22.7, 35.6, 4, "47% C 2s, 32% H 1s"], [23.2, 48.5, 2, "32% N 2s, 24% C 2s"], [24.2, 15.8, 4, "90% Cl 3s"], [27.0, 43.2, 2, "46% C 2s, 23% N 2s"], [42.1, 45.5, 2, "98% Nb 4p", "DFT's"], [43.0, 44.8, 4, "96% Nb 4p", "DFT's"], [67.9, 31.0, 2, "96% Nb 4s", "DFT's"], [280.0, 435.5, 8, "99% C 1s", "DFT's"], [392.4, 601.3, 2, "100% N 1s", "DFT's"]], "BEB_cross_section_Å²": {"10 eV": 0.188, "12 eV": 0.847, "15 eV": 3.92, "20 eV": 9.94, "30 eV": 18.0, "50 eV": 24.3, "70 eV": 25.4, "100 eV": 24.5, "200 eV": 19.2, "500 eV": 11.2, "1000 eV": 6.73}, "its_peak": {"eV": 71, "Å²": 25.4}, "BEB_rate_coefficient_for_Maxwellian_electrons_m³_per_s": {"kT = 2 eV": 6.5e-16, "kT = 3 eV": 5.3e-15, "kT = 5 eV": 3.5e-14, "kT = 10 eV": 1.8e-13}, "agreement": "Its first level, at 8.24 eV, is 2% above ωB97M-V's vertical ionisation energy. Its peak is 14% above that on Hartree–Fock's levels, and its rate at kT = 3 eV is 36% above theirs."}, "in_ωB97M-V": {"dipole_moment_D": 2.43, "mean_polarisability_Å³": 19.6}, "atoms_in_ωB97X-D3(BJ)_Å": "Nb 0.000 0.000 0.000; C 0.758 3.811 -0.459; C -0.556 3.049 -0.678; C -1.649 3.570 0.263; C -1.001 3.147 -2.143; N -0.313 1.652 -0.370; H 0.619 4.880 -0.685; H 1.091 3.715 0.585; H 1.548 3.414 -1.116; H -2.581 3.001 0.122; H -1.855 4.633 0.060; H -1.336 3.467 1.312; H -0.223 2.744 -2.809; H -1.927 2.574 -2.303; H -1.189 4.197 -2.416; Cl 1.130 -1.109 -1.689; Cl -0.665 -0.593 2.137", "run_times": ["ωB97X-D3(BJ) relaxations of a neutral species, with its vibrations, and its single points in four functionals and with spin–orbit coupling, and its ions at that structure, its Hartree–Fock orbitals and its dipole in small fields, in PySCF (17 atoms): 2,646 s on 8 vCPUs (AMD EPYC).", "ωB97X-D3(BJ) single points of a neutral and its cation, with the neutral's Hartree–Fock orbitals and G0W0 levels, in PySCF (17 atoms): 385 s on 8 vCPUs (AMD EPYC)."]}